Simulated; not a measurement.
{"formula": "SrLa2InO", "space_group": "P4/mmm", "property": "optical response and colour of a metal", "method": {"name": "r²SCAN+rVV10", "program": "dft", "known_error": "In our tests on 21 metals, its reflectance near 633 nm missed the measured one by 4 percentage points in the median, but by 19 to 28 in copper, TiN and AuAl₂, and in an earlier test by 38 in VN."}, "notes": ["The spectrum is that of independent particles, without local fields or spin–orbit coupling. The free electrons' damping isn't calculated, but taken as 0.1 eV. The transitions between bands are smeared by 0.1 eV, and their lifetimes, which would smooth peaks and dips, are left out.", "A reflectance is a flat surface's at normal incidence, and the colour is that of its mirror reflection in daylight. They and ε are means over polarisations. The film is free-standing and has that mean ε, and the sunlight is AM1.5G. The sphere is far smaller than the wavelength, and a value for a range is a mean over photon energy.", "r²SCAN+rVV10 misplaces the f levels of La, so the transitions from or to them are unreliable.", "The lowest plasmon is taken as the first energy at which ε₁ rises through zero with an ε₂ under 2, or under 5 if that zero is sharp. The strongest peak of energy loss can lie far higher. Over 8 eV ε₁ often grazes zero, so the plasmon can be many eV wide, and another zero could have counted. Its energy hasn't been tested against measurement."], "structure": {"cell": {"a": 5.072, "c": 5.122}, "sites": [["Sr", "1a", 0, 0, 0], ["La", "2e", 0, 0.5, 0.5], ["In", "1c", 0.5, 0.5, 0], ["O", "1b", 0, 0, 0.5]], "relaxed_in": "r²SCAN+rVV10", "starting_structure": "a calculated one from the Alexandria database"}, "values": {"unscreened_plasma_energy_of_free_electrons_eV": 2.96, "least_unscreened_plasma_energy_over_polarisations_eV": 2.42, "polarisation_of_plasmon_and_onset": "across c", "lowest_plasmon_eV": 11.94, "interband_onset_eV": null, "reflectance_percent": {"450 nm": 51, "550 nm": 52, "633 nm": 57, "650 nm": 57}, "permittivity_at_633_nm": {"ε1": -4.6, "ε2": 16}, "interband_ε2": {"0.5 eV": 4.2, "0.75 eV": 17, "1 eV": 34, "1.25 eV": 33, "1.5 eV": 23, "2 eV": 15, "3 eV": 6.6, "5 eV": 5.7}, "plasmonic_quality_−ε1/ε2_at_633_nm": 0.28, "colour_CIELAB": {"L*": 78, "a*": 2, "b*": 3, "C*": 3}, "sunlight_absorbed_by_an_opaque_piece_percent": 46, "daylight_through_a_10_nm_film_percent": 32, "width_of_hyperbolic_range_eV": 0.0, "absorption_of_a_small_sphere_in_water_um2_per_um3": {"400 to 700 nm": 25, "700 to 1350 nm": 5.1}, "mean_interband_ε2_from_800_to_2500_nm": 24}, "ground_state": {"method": "r²SCAN+rVV10", "program": "dft", "energy_above_hull_meV_per_atom": 20, "magnetic_order": "none"}, "notes_on_the_results": {"notes": ["The free electrons' plasma energy is 2.96 eV (3.2 across c and 2.4 along c). The plasmon is given for light polarised across c, where the crystal conducts best. That polarisation's ε₁ first rises through zero at 0.53 eV, but with an ε₂ of 13 that is too damped to count as a plasmon. The lowest zero that is sharp, or has little loss, is the plasmon at 11.94 eV.", "Up to 8 eV, the mean ε₂ of the transitions between bands has local peaks of 35 at 1.1 eV and 6.2 at 4.4 eV. For light polarised across c, the ε₂ of the transitions between bands is already over 1 at 0.3 eV, the lowest energy that is looked at, so no onset is given. A clear window, in which it stays under 1 just above the plasmon, is looked for only where the plasmon lies under 5 eV.", "Between 0.5 and 5 eV, a small sphere of it in water absorbs with its most prominent peak at 3.64 eV, where its cross-section for each volume is 64 μm² per μm³ and ε is −1.1 + 4.1i for the polarisation that absorbs most. The sphere's plasmon needs ε₁ near −3.5 and a small ε₂.", "From 4.31 eV to 5.45 eV, ε₁ is negative for one polarisation and positive for another, and that is the widest of several such stretches. But to count as hyperbolic it has to be larger in size than ε₂ in both, and no such range is 0.05 eV wide. Within that stretch it comes nearest at 4.76 eV, where ε is 1.2 + 5.5i across c and −1.8 + 6.2i along c."]}, "run_times": {"this_property": ["r²SCAN+rVV10 single point with independent-particle optics (5 atoms, 432 k-points, 93 bands, k·p interpolation between the k-points): 50 s on 4 vCPUs (AMD EPYC)."]}}